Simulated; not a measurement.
{"formula": "CaVOSe2", "space_group": "C2/m", "property": "lattice thermal conductivity", "of": {"temperature_K": 300}, "method": {"name": "the phonons' Boltzmann equation by relaxation times, with three-phonon and isotope scattering but none by electrons or spins, and wave-like tunnelling between branches, on forces from r²SCAN", "program": "The DFT code and phono3py 4.13, with our own scripts for the force constants", "known_error": "In our tests near 300 K, some in PBEsol, crystals that were too anharmonic for this method or had imaginary modes came out at 0.3 to 4 times the measured value."}, "notes": ["The crystal is taken as perfectly ordered, and any mixing of its elements on one kind of site, as in a solid solution, would usually lower the conductivity, and greatly if their masses differ widely.", "An element's sites are numbered in the order in which the structure lists them.", "The supercells' electrons are smeared by 0.2 eV, which weakens any anomaly that comes from the Fermi surface.", "Wavevectors q are in the reciprocal axes of the conventional cell.", "The remaining notes are on the crystal's structure and ground state.", "Without a U, r²SCAN can turn an insulating sulfide or selenide with moments into a metal, as r²SCAN did GaV₄S₈ in our tests, though most such metals had no gap in HSE06 either.", "r²SCAN can give a metal moments that are too large, or that the real one lacks, and can choose the wrong order."], "caution": "Some of these results are doubtful; see the notes after them.", "values": {"conductivity_W_per_m_K": null}, "structure": {"cell": {"a": 11.48, "b": 3.693, "c": 8.596, "beta": 92.7}, "sites": [["Ca", "4i", 0.2252, 0, 0.3217], ["V", "2a", 0, 0, 0], ["V", "2d", 0, 0.5, 0.5], ["O", "4i", 0.3496, 0, 0.5509], ["Se", "4i", 0.0548, 0, 0.7075], ["Se", "4i", 0.3576, 0, 0.9465]], "relaxed_in": "r²SCAN", "starting_structure": "a calculated one, made by putting other elements into a structure from the Materials Project or the Crystallography Open Database and relaxing it with the learned potential PET-OMat"}, "ground_state": {"method": "r²SCAN", "program": "dft", "energy_above_hull_meV_per_atom": 98, "magnetic_order": "ferrimagnetic", "kind_of_order_is_decided_in_this_method": false}, "notes_on_the_results": {"notes": ["The conductivity isn't settled, since the fitted force constants give imaginary phonons, among them one of 6i cm⁻¹ at q = (1, 4/15, −3/7) (in the Brillouin zone of C2/m), with 56% of its kinetic energy on Se (54% on Se2) and 43% on V (42% on V1), which may be the fit's error or a real instability.", "With the imaginary modes simply left out, phono3py gives 2.1 W/(m K) at 300 K, as a mean over directions, with principal values from 1.6 to 2.6. That is by relaxation times and tunnelling, and without four-phonon scattering. It may be far off, and counts as no value. In our test in DFT, five real crystals with modes of up to 110i cm⁻¹ came out at 0.3 to 1.9 times their measured conductivities.", "The forces are those of the ferrimagnetic state that was calculated, at 0 K. Heat that the spins carry is left out, and so is their scattering of phonons. That scattering would lower the lattice's part, above all where the spins are disordered. In r²SCAN the crystal has no gap, or one of under 0.1 eV. Heat that electrons carry, which is most of a good metal's, is left out, and so is their scattering of phonons. In our test, InAs, InSb and black phosphorus, whose calculated gaps are under 0.1 eV, came within 13% of their measured conductivities. Cu, TiC and θ-TaN came within 15% of the lattice's part in published calculations that have that scattering, but W was 4 times as high. Al was about 2 to 3.5 times as high as published even without it. TiN, HfN, TaC and NbC, which were checked for their high values, were 4 to 9 times as high as published lattice parts.", "A separate calculation of its harmonic spectrum, by frozen waves, found no imaginary mode at its own wavevectors."]}, "run_times": {"this_property": ["Drawing of randomly displaced supercells: 2 s on 4 vCPUs (Intel Xeon).", "r²SCAN single point, 146 runs (spin-polarised): from 39 s (30 atoms, 3×3×3 k-mesh) to 6.0 min (50 atoms, 48 k-points) on 16 vCPUs (AMD EPYC), summing to 4.3 h.", "phono3py, harmonic phonons, after a fit of force constants to given forces (10 atoms, 1,050 q-points): 53 s on 16 vCPUs (Intel Xeon).", "phono3py, phonon Boltzmann transport by relaxation times with three-phonon scattering, after a fit of force constants to given forces (10 atoms, 1,050 q-points): 3.4 min on 16 vCPUs (AMD EPYC).", "Together these used 70 vCPU-hours."]}}